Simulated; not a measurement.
{"formula": "SrRh4As2", "space_group": "P4_2/mnm", "property": "Bader charges", "method": {"name": "r²SCAN, with Bader's analysis of the density", "program": "our DFT code", "known_error": "In our tests on over 100 crystals, our DFT code's and VASP's mean charges of an element differed by 0.01 e in the median, and by about 0.3 e at most, in perchlorates, where our DFT code's match a calculation with all the electrons."}, "notes": ["A Bader charge is not an oxidation state: in a salt it's usually smaller, and in an alloy it also counts how the atoms share the space.", "Our own script averages the atoms' charges, and gives any maximum of the density on a bond between two like atoms of a non-metal or metalloid to those atoms.", "Electrons between the atoms, as in an electride, count as an atom's unless the density has a maximum there."], "structure": {"cell": {"a": 7.83, "c": 3.824}, "sites": [["Sr", "2a", 0, 0, 0], ["Rh", "8i", 0.1615, 0.5767, 0], ["As", "4f", 0.2711, 0.2711, 0]], "relaxed_in": "r²SCAN", "starting_structure": "a calculated one from the Alexandria database"}, "values": {"mean_charges_e": {"Sr": 1.37, "Rh": -0.23, "As": -0.23}, "mean_basin_volumes_Å3": {"Sr": 16.5, "Rh": 16.8, "As": 16.9}}, "ground_state": {"method": "r²SCAN", "program": "our DFT code", "energy_above_hull_meV_per_atom": 18, "magnetic_order": "none"}, "run_times": {"this_property": ["Our DFT code, r²SCAN single point with Bader charges (14 atoms, 400 k-points): 52 s on 4 vCPUs (AMD EPYC)."]}}